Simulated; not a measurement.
{"material": "amorphous Zr₄₈Al₃₁Hf₂₁ oxide", "nominal_atomic_percent": {"Al": 10.9, "Hf": 7.38, "O": 64.85, "Zr": 16.87}, "how_its_cells_were_made": "The learned potential PET-MAD-S 1.6 cooled 6 melts of about 100 atoms (starting temperature 3300 to 4400 K) at 74 to 98 K/ps, with its pressure corrected to DFT's, to 45% of their starting temperature, and then to 300 K in a few ps. VASP, in r²SCAN+rVV10 without spin, then relaxed each glass's atoms and volume at 0 K. Springs kept the hot anions from pairing. So fast a quench leaves more disorder than a real glass has, and the composition may really crystallise or unmix.", "cell": "Number 2 of 6. One cell's values scatter about the glass's.", "atoms_in_the_cell": {"Al": 12, "Hf": 7, "O": 66, "Zr": 17}, "structure": {"method": "A learned potential's quench, last relaxed in r²SCAN+rVV10 by our DFT code.", "cubic_cell_side_angstrom": 10.677, "positions_angstrom": {"Al": [[5.47, 2.25, 4.23], [5.19, 5.15, 4.43], [2.06, 6.0, 10.27], [8.01, 2.22, 8.47], [0.85, 9.82, 2.87], [6.24, 10.61, 9.78], [3.72, 3.53, 2.18], [3.32, 0.08, 9.43], [0.37, 0.68, 8.52], [0.05, 10.56, 5.4], [7.64, 3.98, 5.66], [1.82, 3.01, 8.94]], "Hf": [[8.78, 9.3, 8.26], [5.59, 8.22, 3.48], [3.91, 6.18, 7.46], [6.88, 2.01, 1.15], [7.05, 5.67, 8.68], [2.13, 6.57, 2.81], [9.01, 4.91, 1.23]], "O": [[0.99, 6.87, 4.37], [4.26, 3.81, 0.48], [8.92, 5.27, 9.89], [3.31, 10.2, 0.41], [3.19, 6.38, 0.84], [3.76, 0.33, 6.17], [5.73, 7.01, 7.58], [3.8, 2.67, 4.54], [7.22, 0.58, 8.33], [9.2, 3.98, 4.84], [8.33, 1.99, 10.38], [8.38, 7.24, 7.96], [1.35, 2.01, 7.38], [10.36, 5.68, 2.63], [10.25, 3.13, 1.77], [0.98, 8.21, 2.14], [8.26, 1.16, 2.39], [0.31, 6.91, 6.91], [4.09, 5.24, 5.76], [1.06, 3.94, 5.14], [9.21, 0.86, 5.37], [7.55, 8.85, 3.21], [5.48, 7.61, 1.63], [1.25, 4.56, 9.63], [9.7, 1.81, 8.11], [0.8, 1.89, 9.92], [7.72, 9.44, 6.5], [10.09, 9.64, 3.89], [1.44, 9.46, 5.58], [9.28, 8.65, 1.1], [2.55, 2.12, 2.18], [5.19, 2.1, 2.46], [9.93, 10.45, 9.76], [6.4, 10.35, 0.9], [1.78, 10.1, 8.83], [7.32, 9.12, 9.62], [3.59, 7.62, 3.7], [3.15, 3.94, 7.91], [7.36, 5.37, 6.64], [2.42, 10.29, 3.35], [4.75, 4.95, 2.73], [0.45, 10.66, 1.42], [0.77, 1.43, 4.67], [5.64, 1.61, 10.28], [5.11, 2.18, 7.21], [4.85, 10.23, 8.67], [6.29, 3.75, 4.59], [10.25, 4.54, 7.29], [2.25, 4.53, 2.7], [8.02, 2.72, 6.74], [4.94, 5.3, 9.22], [6.19, 6.59, 4.49], [10.47, 10.13, 7.18], [3.2, 7.94, 6.62], [4.83, 10.07, 3.41], [8.12, 6.57, 1.92], [0.54, 6.74, 0.06], [8.93, 6.98, 4.9], [6.42, 0.95, 4.92], [7.23, 3.99, 1.36], [10.47, 8.18, 8.93], [6.88, 3.62, 8.9], [3.22, 1.83, 9.21], [6.7, 6.64, 10.43], [5.49, 8.94, 5.57], [2.32, 6.84, 8.73]], "Zr": [[9.56, 7.51, 3.06], [1.01, 3.01, 3.33], [0.3, 8.86, 0.14], [10.44, 6.0, 8.74], [7.26, 8.36, 0.82], [3.77, 0.42, 2.05], [10.08, 1.47, 0.54], [10.49, 5.62, 5.42], [5.16, 5.7, 0.77], [3.38, 9.36, 5.03], [10.12, 2.64, 6.28], [3.24, 2.39, 6.42], [8.06, 0.05, 4.01], [4.84, 3.17, 9.14], [5.81, 0.09, 6.79], [7.15, 7.44, 6.14], [1.4, 8.51, 7.43]]}}, "density": {"method": "The volume that VASP's r²SCAN+rVV10 gave after the learned potential's quench.", "known_error": "It was 4% from the measured density (root mean square) in 45 oxide glasses and dense films.", "g_per_cm3": 5.7}, "thermal_conductivity": {"method": "Calculated by the harmonic theory of Allen and Feldman, in r²SCAN+rVV10 without spin, by our plane-wave PAW DFT code. That relaxed the cell's atoms again at its volume, to 0.003 eV/Å, and found its force constants by perturbation theory, at 500 eV and Γ. They were interpolated to 4×4×4 wavevectors, with the long-ranged forces of the Born charges. A mode's diffusivity sums its couplings to the others by the heat flux, and we gave that sum's delta function a Gaussian's standard deviation of 1.2 meV, which is four spacings of the lower half of the modes. The modes have Bose–Einstein statistics, and the structure is frozen at every temperature. Anharmonicity, the long free paths of sound waves, any electrons' heat and a film's interfaces are left out.", "known_error": "It usually reads low, and it failed its check on films. For about 55 bulk oxide glasses at room temperature, it gave a median 0.8 of the measured value, and 0.65 to 1.1 for eight in ten. About a quarter of those were measured as diffusivities, which we multiplied by our own heat capacities. For 19 oxide and nitride films the median was 0.8 too, but that range was 0.5 to 1.6, and it predicted the changes between one laboratory's films no better than assuming none. In–Zn and In–Ga–Zn oxides read 0.45 to 0.75, and no oxide of Hf or Zr could be checked. Other temperatures are nearly unchecked, and the cold values can be much lower still, as Si₃N₄'s was at 100 K.", "at_300_k_w_per_m_k": 0.965, "along_x_y_and_z_at_300_k_w_per_m_k": [0.975, 0.995, 0.926], "by_temperature_w_per_m_k": {"100 K": 0.439, "150 K": 0.631, "200 K": 0.778, "250 K": 0.887, "300 K": 0.965, "400 K": 1.07, "500 K": 1.12, "600 K": 1.16}}, "dielectric_response": {"method": "Perturbation theory in r²SCAN+rVV10 by our DFT code, on a shifted 2×2×2 mesh, with the ions' part from the harmonic modes at Γ. One soft mode can dominate that part in a cell.", "known_error": "These weren't themselves checked against measurements. In 356 oxide cells both constants were a median 2% above those of a method in VASP, whose static constant erred by about 25% against measured oxides. That one was 1.6 to 1.8 times too high for five of nine films with much La or Zr, and only 0.4 to 0.6 of the four highest measured constants, those of Nb₂O₅, SrTa₂O₆, LaLuO₃ and a bismuth borate.", "electronic_dielectric_constant": 4.09, "static_dielectric_constant": 18.1, "mean_born_charges_e": {"Al": 2.99, "Hf": 4.93, "O": -2.34, "Zr": 4.94}}, "run_times": ["r²SCAN+rVV10 relaxation, perturbation theory with a field and Allen–Feldman sums in our DFT code (102 atoms): 672 s on 16 vCPUs (AMD EPYC)."]}